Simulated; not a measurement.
{"material": "amorphous SiO₂/largely crystalline HfO₂ with an oxide layer of 50% Cs and 50% Sc", "family": "dipole layers between amorphous silica and largely crystalline hafnia", "design": {"dopant": "Cs", "codopant": "Sc", "share": 50}, "added_cations_1e14_per_cm2": {"Cs": 3.63, "Sc": 3.63}, "method": "Learned potentials made this structure. NEP89 quenched the two films, and PET-MAD relaxed them, and then, with every mass set to 25 u, melted the middle of the stack at 5000 K, held it at 3200 K for 4.5 ps, cooled it to 1400 K in 9 ps and then to 100 K, and relaxed it. r²SCAN at 500 eV (PAW, Γ point, dipole correction) then relaxed it for up to 12 steps, towards 0.12 eV/Å. Atoms tagged 0 stayed where the potentials put them, and those tagged 2 moved as one body. The undoped stacks' and crystalline oxides' values were calculated beforehand in the DFT code, with the same PAW files. A threshold shift is the vacuum step of a blank, which is the same stack with a layer of HfO₂, less this stack's.", "check_against_measurements": "This method missed its check: for six elements, differences between mean shifts were 0.32 V off, where 0.25 was allowed and predicting no change gives 0.44. That supports a large change's direction, and not its size. The other quantities are unchecked. No measured shift was compared for Cs. Measured with Sc alone, in other stacks: −0.05 V for a whole film of its oxide, with fixed charge taken out (Adachi et al., ECS Transactions 11(4), 157, 2007).", "limits": "There is no silicon channel, gate metal or fixed charge, and the layer was put at the interface by hand. The potentials have no explicit long-range electrostatics. PET-MAD's energies favour large dipoles more than r²SCAN's do, so it probably exaggerates differences between layers. The slab's free faces can set its gap. The melt's height is fixed by an assumed volume for each oxide, which the added thickness mostly repeats.", "note": "This is one small glass. Its step scatters from glass to glass by 0.6 to 1.2 V, depending on the layer, so only the mean of many is a prediction. A state's shares are as the DFT code divides it among the atoms, and another division would give other shares.", "zero_of_the_shifts": "The blank only adds HfO₂ to HfO₂, which should shift nothing, yet its vacuum step lies 0.26 ± 0.05 V from that of the stack with no layer, for an unknown cause. So the zero of these shifts is unsure by about that much, and those from the blank were mostly more negative than the measured ones.", "threshold_shift_of_all_cells_V": {"mean": -1.004, "standard_error": 0.094, "cells": 127, "mean_from_the_stack_with_no_layer": -0.738}, "r2SCAN": {"vacuum_step_hafnia_less_silica_eV": -1.048, "slab_gap_eV": 4.079, "highest_filled_state_shares": {"Si": 0.0, "O": 0.89, "Hf": 0.05, "Sc": 0.0, "Cs": 0.05}, "lowest_empty_state_shares": {"Si": 0.0, "O": 0.44, "Hf": 0.54, "Sc": 0.02, "Cs": 0.01}, "threshold_shift_V": -0.864, "largest_force_left_eV_per_angstrom": 0.06, "dopants": {"Cs": {"effective_coordination_number": 5.5, "oxygen_bond_angstrom": 3.081, "share_of_its_oxygens_on_Si": 0.73, "share_of_its_oxygens_on_Hf": 0.36}, "Sc": {"effective_coordination_number": 4.59, "oxygen_bond_angstrom": 2.038, "share_of_its_oxygens_on_Si": 0.35, "share_of_its_oxygens_on_Hf": 0.65}}, "Si_O_Si_bridges": 43, "oxygens_on_one_Si": 11, "O_O_bonds": 0}, "structure_from_the_learned_potentials": {"cell_angstrom": [10.5, 10.5, 30.0], "elements": "Si Si O O O O Si Si O Si Si Si O O Si O O O O O Si Si Si O Si Si O O Si Si O Si O O O O O Si Si O O O O O O O O O O O Si O Si O O O Si O O O Si O O O O O O O O Si Si O O O O O O O O Hf Hf O Hf Hf O O Hf O O Hf Hf O O O Hf O O O O O O O Hf O O Hf Hf Hf Hf O O Hf Hf O O O Hf Hf O O O O O O Hf O O Hf Hf O O O O Hf O O Hf O O O Hf O Hf O Sc O O Cs Sc O O O Sc Cs O O Cs Cs Sc O", "tags": "0101000101110111110101010110000011101111000110111011010110100001100110101222221122222221122112121212111111122221122122211121221212122111112211111111111111111111", "positions_angstrom": [[0.085, 1.847, 6.498], [0.768, 7.673, 9.216], [5.733, 1.923, 9.161], [0.566, 7.906, 15.688], [9.48, 2.924, 5.867], [9.494, 8.159, 6.438], [8.336, 3.964, 6.494], [0.582, 9.012, 16.863], [6.788, 7.422, 6.209], [3.572, 4.55, 11.323], [6.86, 1.592, 10.267], [2.975, 9.984, 13.186], [6.843, 3.628, 5.92], [3.63, 6.299, 11.675], [4.33, 7.726, 11.425], [1.936, 4.772, 10.86], [5.769, 8.121, 12.094], [6.918, 0.555, 15.473], [8.656, 5.58, 6.39], [9.085, 7.004, 13.42], [0.212, 9.227, 6.79], [0.415, 4.971, 10.486], [4.4, 2.756, 8.766], [7.57, 4.764, 12.952], [8.275, 7.118, 6.87], [8.558, 7.624, 10.044], [10.152, 8.05, 10.382], [4.267, 8.167, 5.427], [3.259, 9.254, 6.177], [3.869, 7.798, 8.546], [1.657, 8.867, 6.066], [5.261, 3.991, 6.181], [5.55, 2.807, 13.41], [7.832, 8.923, 10.633], [10.161, 5.266, 11.918], [4.216, 2.88, 5.556], [3.373, 8.882, 12.036], [3.944, 2.354, 13.434], [6.754, 9.388, 11.74], [3.728, 3.411, 10.061], [1.594, 2.156, 5.949], [10.28, 0.24, 6.302], [2.362, 7.375, 8.974], [4.716, 7.977, 9.872], [9.265, 10.002, 14.633], [8.092, 7.309, 8.491], [8.378, 1.532, 9.592], [3.448, 0.98, 12.623], [7.142, 2.763, 11.342], [3.715, 9.208, 7.748], [6.37, 3.769, 12.34], [7.288, 9.767, 13.186], [5.203, 6.975, 6.106], [5.281, 4.632, 11.563], [8.313, 3.641, 8.075], [3.451, 2.081, 14.946], [7.624, 9.79, 14.774], [0.012, 2.103, 8.1], [0.278, 6.058, 9.222], [4.516, 6.73, 7.546], [3.172, 1.799, 6.226], [5.078, 5.465, 5.481], [3.427, 1.845, 7.837], [8.086, 6.363, 10.93], [10.093, 3.637, 10.041], [3.462, 0.288, 5.67], [4.916, 3.97, 7.793], [3.73, 9.822, 14.617], [6.279, 0.276, 11.031], [9.313, 2.744, 8.968], [8.692, 5.853, 12.36], [0.502, 9.185, 8.408], [7.161, 8.476, 15.613], [4.405, 4.316, 22.76], [1.928, 2.561, 24.518], [4.737, 6.066, 24.572], [9.987, 2.558, 24.572], [1.928, 6.063, 24.518], [8.068, 7.948, 18.688], [10.215, 1.247, 15.849], [3.294, 9.562, 23.045], [7.177, 9.564, 24.516], [5.882, 7.812, 24.146], [0.63, 4.308, 24.147], [4.404, 0.814, 22.761], [1.877, 7.813, 22.559], [0.63, 7.809, 24.146], [3.23, 6.177, 20.945], [8.738, 4.306, 18.793], [0.633, 0.809, 24.148], [8.545, 9.562, 23.045], [3.542, 4.38, 18.992], [5.449, 6.681, 17.39], [9.657, 0.81, 22.76], [4.272, 2.368, 19.197], [7.127, 7.809, 22.559], [8.33, 2.491, 20.927], [1.928, 9.561, 24.518], [4.697, 9.688, 17.271], [7.179, 6.064, 24.519], [8.445, 6.066, 20.976], [2.875, 9.599, 20.911], [7.531, 4.317, 20.326], [0.711, 2.611, 17.03], [10.424, 2.131, 14.252], [1.623, 7.77, 20.315], [2.025, 4.468, 20.471], [3.293, 6.065, 23.045], [5.88, 0.812, 24.147], [4.736, 9.562, 24.572], [7.175, 2.561, 24.517], [3.51, 0.504, 16.26], [9.408, 9.515, 19.096], [9.988, 6.06, 24.57], [1.877, 4.312, 22.562], [6.084, 5.771, 20.106], [8.544, 2.559, 23.046], [8.544, 6.06, 23.044], [4.734, 2.565, 24.573], [5.139, 0.654, 20.089], [3.136, 2.526, 20.938], [0.372, 9.43, 20.606], [9.655, 4.308, 22.761], [6.261, 2.832, 19.457], [3.294, 2.564, 23.045], [7.127, 0.811, 22.56], [8.076, 9.561, 20.857], [5.879, 4.313, 24.148], [9.972, 2.766, 18.525], [7.124, 4.313, 22.562], [5.519, 8.252, 19.584], [1.877, 0.814, 22.56], [9.655, 7.811, 22.758], [7.19, 7.577, 20.462], [0.611, 8.387, 18.373], [0.812, 5.961, 20.067], [7.051, 0.937, 20.418], [4.776, 1.878, 17.293], [4.406, 7.814, 22.758], [9.987, 9.559, 24.572], [1.469, 0.79, 20.432], [0.818, 2.911, 20.056], [4.439, 6.311, 19.065], [7.499, 0.203, 18.585], [6.355, 8.457, 17.468], [3.052, 7.781, 18.879], [10.163, 0.894, 19.297], [8.294, 5.689, 16.204], [6.824, 1.463, 17.148], [3.211, 3.644, 12.715], [2.77, 0.83, 18.834], [1.549, 10.309, 16.428], [10.375, 8.519, 13.936], [4.495, 6.939, 14.715], [9.681, 9.858, 17.076], [1.386, 9.682, 13.332], [0.445, 1.21, 11.529], [1.201, 4.52, 14.675], [4.037, 9.619, 19.265], [8.688, 2.163, 16.931]]}, "structure_after_r2SCAN": {"cell_angstrom": [10.5, 10.5, 30.0], "elements": "Si Si O O O O Si Si O Si Si Si O O Si O O O O O Si Si Si O Si Si O O Si Si O Si O O O O O Si Si O O O O O O O O O O O Si O Si O O O Si O O O Si O O O O O O O O Si Si O O O O O O O O Hf Hf O Hf Hf O O Hf O O Hf Hf O O O Hf O O O O O O O Hf O O Hf Hf Hf Hf O O Hf Hf O O O Hf Hf O O O O O O Hf O O Hf Hf O O O O Hf O O Hf O O O Hf O Hf O Sc O O Cs Sc O O O Sc Cs O O Cs Cs Sc O", "tags": "0101000101110111110101010110000011101111000110111011010110100001100110101222221122222221122112121212111111122221122122211121221212122111112211111111111111111111", "positions_angstrom": [[0.085, 1.847, 6.498], [0.774, 7.675, 9.207], [5.733, 1.923, 9.161], [0.7, 8.023, 15.661], [9.48, 2.924, 5.867], [9.494, 8.159, 6.438], [8.336, 3.964, 6.494], [0.753, 9.136, 16.829], [6.788, 7.422, 6.209], [3.599, 4.588, 11.308], [6.872, 1.616, 10.261], [3.088, 10.046, 13.216], [6.843, 3.628, 5.92], [3.674, 6.338, 11.684], [4.386, 7.761, 11.43], [1.968, 4.828, 10.83], [5.851, 8.142, 12.06], [7.122, 0.686, 15.434], [8.656, 5.58, 6.39], [9.173, 7.035, 13.416], [0.212, 9.227, 6.79], [0.439, 4.983, 10.457], [4.4, 2.756, 8.766], [7.609, 4.815, 12.934], [8.275, 7.118, 6.87], [8.577, 7.652, 10.032], [10.176, 8.044, 10.387], [4.267, 8.167, 5.427], [3.259, 9.254, 6.177], [3.869, 7.798, 8.546], [1.657, 8.867, 6.066], [5.261, 3.991, 6.181], [5.604, 2.875, 13.388], [7.87, 8.976, 10.589], [10.192, 5.278, 11.89], [4.216, 2.88, 5.556], [3.481, 8.929, 12.086], [4.007, 2.422, 13.422], [6.819, 9.425, 11.729], [3.744, 3.424, 10.061], [1.594, 2.156, 5.949], [10.28, 0.24, 6.302], [2.362, 7.375, 8.974], [4.716, 8.006, 9.867], [9.427, 10.116, 14.566], [8.092, 7.309, 8.491], [8.383, 1.533, 9.584], [3.528, 1.041, 12.633], [7.173, 2.809, 11.309], [3.715, 9.208, 7.748], [6.415, 3.825, 12.304], [7.393, 9.79, 13.168], [5.203, 6.975, 6.106], [5.318, 4.67, 11.518], [8.313, 3.641, 8.075], [3.546, 2.17, 14.95], [7.796, 9.902, 14.738], [0.012, 2.103, 8.1], [0.277, 6.064, 9.191], [4.516, 6.73, 7.546], [3.172, 1.799, 6.226], [5.078, 5.465, 5.481], [3.427, 1.845, 7.837], [8.109, 6.413, 10.946], [10.115, 3.644, 10.025], [3.462, 0.288, 5.67], [4.916, 3.97, 7.793], [3.865, 9.905, 14.641], [6.309, 0.314, 11.058], [9.313, 2.744, 8.968], [8.747, 5.894, 12.355], [0.502, 9.185, 8.408], [7.373, 8.6, 15.609], [4.643, 4.465, 22.744], [2.167, 2.709, 24.502], [4.976, 6.214, 24.556], [10.226, 2.707, 24.557], [2.167, 6.212, 24.503], [8.29, 8.076, 18.684], [10.383, 1.399, 15.895], [3.533, 9.711, 23.029], [7.416, 9.713, 24.501], [6.121, 7.96, 24.131], [0.869, 4.456, 24.132], [4.643, 0.962, 22.745], [2.116, 7.962, 22.544], [0.868, 7.958, 24.13], [3.473, 6.316, 20.932], [8.976, 4.473, 18.805], [0.872, 0.957, 24.132], [8.784, 9.71, 23.029], [3.775, 4.524, 18.966], [5.672, 6.813, 17.386], [9.896, 0.959, 22.744], [4.511, 2.514, 19.168], [7.366, 7.958, 22.544], [8.572, 2.635, 20.901], [2.167, 9.71, 24.502], [4.951, 9.856, 17.272], [7.417, 6.213, 24.504], [8.672, 6.212, 20.966], [3.109, 9.752, 20.894], [7.758, 4.466, 20.318], [0.907, 2.742, 17.065], [10.531, 2.341, 14.332], [1.858, 7.906, 20.302], [2.273, 4.608, 20.454], [3.532, 6.214, 23.029], [6.118, 0.96, 24.132], [4.975, 9.71, 24.556], [7.414, 2.71, 24.501], [3.688, 0.615, 16.274], [9.63, 9.647, 19.082], [10.226, 6.208, 24.554], [2.116, 4.461, 22.546], [6.314, 5.911, 20.094], [8.782, 2.708, 23.03], [8.783, 6.208, 23.029], [4.973, 2.714, 24.557], [5.372, 0.8, 20.074], [3.392, 2.678, 20.916], [0.607, 9.552, 20.592], [9.893, 4.456, 22.745], [6.49, 2.972, 19.44], [3.533, 2.713, 23.029], [7.366, 0.96, 22.545], [8.315, 9.706, 20.847], [6.118, 4.462, 24.133], [10.179, 2.902, 18.564], [7.363, 4.462, 22.546], [5.745, 8.383, 19.571], [2.116, 0.963, 22.544], [9.894, 7.959, 22.742], [7.42, 7.713, 20.452], [0.827, 8.527, 18.341], [1.061, 6.098, 20.048], [7.279, 1.078, 20.403], [4.983, 2.032, 17.26], [4.644, 7.962, 22.742], [10.226, 9.708, 24.556], [1.706, 0.918, 20.411], [1.058, 3.042, 20.067], [4.674, 6.455, 19.056], [7.709, 0.308, 18.579], [6.583, 8.592, 17.466], [3.284, 7.926, 18.87], [10.397, 1.017, 19.294], [8.558, 5.831, 16.254], [7.013, 1.56, 17.134], [3.252, 3.695, 12.708], [3.0, 0.963, 18.798], [1.721, 10.431, 16.415], [10.483, 8.585, 13.905], [4.868, 6.924, 14.658], [9.852, 9.978, 17.048], [1.5, 9.759, 13.358], [0.344, 1.333, 11.73], [1.425, 4.699, 14.756], [4.278, 9.756, 19.256], [8.871, 2.281, 17.002]]}, "run_times": ["melt and quench of 2 cells with the learned potential PET-MAD, 64 runs (160 atoms): 2,066 to 4,854 s each on 4 vCPUs (AMD EPYC, Intel Xeon).", "r²SCAN relaxation, 127 runs (160 atoms): 124 to 1,353 s each on 16 vCPUs (AMD EPYC, Intel Xeon).", "HSE06 single point, 4 runs (160 atoms): 469 to 1,361 s each on 16 vCPUs (AMD EPYC, Intel Xeon)."]}